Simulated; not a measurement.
{"formula": "Ba3Sr4O7", "space_group": "Immm", "property": "pair of antisites", "of": {"defect": "Ba and Sr on each other's sites", "charge": 0}, "method": {"name": "r²SCAN supercell, relaxed in a fixed cell", "program": "dft", "known_error": "It wasn't checked against measurement; in our tests larger cells changed it by up to 0.52 eV, and may change it by more where the two atoms aren't neighbours or leave their sites."}, "notes": ["Two nearby atoms of unlike elements, from among Ba and Sr, were exchanged in a supercell of 84 atoms that repeats every 11.3 Å, and all atoms were relaxed in the fixed cell.", "Only the neutral defect was calculated, though in a crystal with a gap a charged one may cost less.", "An element's sites are numbered in the order in which the structure lists them.", "The remaining notes are on the crystal's structure and ground state.", "The gap in r²SCAN is typically 20 to 30% too narrow, by our tests."], "structure": {"cell": {"a": 3.763, "b": 5.336, "c": 26.466}, "sites": [["Ba", "2a", 0, 0, 0], ["Ba", "4i", 0, 0, 0.1451], ["Sr", "4i", 0, 0, 0.2852], ["Sr", "4i", 0, 0, 0.4282], ["O", "2d", 0.5, 0, 0.5], ["O", "4j", 0.5, 0, 0.0735], ["O", "4j", 0.5, 0, 0.2221], ["O", "4j", 0.5, 0, 0.3597]], "relaxed_in": "r²SCAN", "starting_structure": "a calculated one from the Materials Project"}, "values": {"energy_to_exchange_two_nearby_atoms_eV": -0.24}, "ground_state": {"method": "r²SCAN", "program": "dft", "energy_above_hull_meV_per_atom": 36, "magnetic_order": "none"}, "notes_on_the_results": {"notes": ["The cheapest pair is Ba1–Sr2 (3.78 Å), whose exchange takes −0.24 eV. Since that is below zero, the crystal is lower with some atoms exchanged than in this order.", "The mean distance to the atoms that were nearest to each site goes from 2.69 to 2.60 Å with Sr on Ba1's site (6 O) and from 2.65 to 2.75 Å with Ba on Sr2's site (6 O).", "The crystal's gap in r²SCAN is 2.88 eV, and the swap leaves no level deep in it, and no free electrons or holes.", "A learned potential (PET-OMat) gave DFT its first guesses, and found no other low minimum by pushing the atoms around this pair, leaving aside any in which it goes back. Also relaxed: Ba2–Sr2 (3.80 Å), 0.05 eV higher; Ba1–Sr1 (6.56 Å), 0.07 eV higher; Ba2–Sr1 (3.71 Å), 0.13 eV higher; Ba2–Sr1 (3.75 Å), 0.14 eV higher."]}, "run_times": {"this_property": ["The learned potential PET-OMat, relaxations of a supercell with an antisite pair (84 atoms, 5 defect positions): 26 s on 16 vCPUs (AMD EPYC).", "r²SCAN relaxation in a fixed cell, 6 runs (84 atoms, 4 k-points): from 27 s (5 steps) to 29 s (4 steps) on 16 vCPUs (AMD EPYC), summing to 2.8 min.", "r²SCAN single point, 15 runs (84 atoms): from 31 s (4 k-points, spin-polarised) to 68 s (12 k-points) on 16 vCPUs (AMD EPYC), summing to 10 min.", "r²SCAN single point, 2 runs (14 atoms): 9 s (24 k-points) and 26 s (72 k-points) on 4 vCPUs (AMD EPYC).", "Together these used 3.7 vCPU-hours.", "Its runs, timed or not, include those on the perfect crystal."]}}